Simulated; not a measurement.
{"formula": "SrAcAl3O7", "space_group": "Cmm2", "property": "vacancy", "of": {"defect": "Ac vacancy", "charge": 0}, "method": {"name": "r²SCAN supercell, relaxed in a fixed cell", "program": "dft", "known_error": "In 25 pure metals the vacancy's energy was 0.3 eV from the measured one on average and up to 1.1 eV off, and five vacancies other than O's in compounds with a gap were 0.2 to 1.1 eV too low; no alloy or metallic compound was checked, and of magnetic compounds only two oxides, whose O vacancies were 0.3 and 0.9 eV too high."}, "notes": ["It is in a supercell of 96 atoms that repeats every 11.1 Å.", "In the compound the chemical potential of Ac is at most its element's, and wherever it is lower, the vacancy costs less by as much.", "Only the neutral defect was calculated, though in a crystal with a gap a charged one may cost less.", "The values leave out spin–orbit coupling.", "The remaining notes are on the crystal's structure and ground state.", "The gap in r²SCAN is typically 20 to 30% too narrow, by our tests."], "caution": "Some of these results are doubtful; see the notes after them.", "structure": {"cell": {"a": 11.136, "b": 11.365, "c": 5.302}, "sites": [["Sr", "4d", 0.16, 0, 0], ["Al", "4c", 0.25, 0.25, 0.4847], ["Al", "4d", 0.355, 0, 0.4529], ["Al", "4e", 0, 0.1395, 0.525], ["Ac", "4e", 0, 0.3347, 0.9828], ["O", "2a", 0, 0, 0.6581], ["O", "2b", 0, 0.5, 0.3207], ["O", "4d", 0.3615, 0, 0.7803], ["O", "4e", 0, 0.1424, 0.1988], ["O", "8f", 0.1243, 0.2109, 0.6704], ["O", "8f", 0.2077, 0.3743, 0.3038]], "relaxed_in": "r²SCAN", "starting_structure": "a guess, made by putting other elements into another crystal's structure, and relaxing or resizing it with learned potentials"}, "values": {"formation_energy_with_its_atom_put_in_its_element_eV": 14.98, "the_same_with_no_atom_moved_eV": 16.3, "element_as": "fcc Ac (space group Fm-3m)", "change_of_net_moment_muB": 3.0}, "ground_state": {"method": "r²SCAN", "program": "dft", "energy_above_hull_meV_per_atom": 0, "magnetic_order": "none"}, "notes_on_the_results": {"notes": ["Relaxing moves the nearest atoms: 8 O by 0.06 to 0.42 Å outwards. The distances that shorten by 0.4 Å or more, to under 3.6 Å, are 1 Al–O from 3.64 to 3.20 Å and 1 O–O from 3.24 to 2.69 Å.", "The crystal's gap in r²SCAN is 4.81 eV, and the vacancy leaves 1.0 empty states in it, about 0.9 eV above the valence band, and 2.0 empty states about 0.1 eV above the valence band.", "Many real oxides, nitrides and halides trap a hole on one or two anions beside a cation's vacancy, and a functional without exact exchange tends to spread it. So such a vacancy's empty levels may lie much deeper in the gap, and nothing here shows that it is a shallow acceptor.", "A learned potential (PET-OMat) gave DFT its first guess, and found no other low minimum by pushing the atoms around this vacancy. From the undistorted crystal, DFT reached the same energy. Eight further starting structures for DFT had a new bond between two of the vacancy's anions, or one anion moved into the empty site. Those gave no clearly lower form. Also relaxed: the same site from a starting structure with bonded anions, 0.13 eV higher (its largest move is O's 0.82 Å, its shortest new contact is O–O at 1.50 Å and its highest filled level lies about 0.4 eV above the valence band); the same site from a starting structure with an anion in the empty site, 0.29 eV higher (its largest move is O's 2.18 Å, its shortest new contact is O–O at 1.34 Å and its highest filled level lies about 0.4 eV above the valence band); the same site from a starting structure with an anion in the empty site, 0.91 eV higher (its largest move is O's 1.58 Å and its shortest new contact is O–O at 1.51 Å); the same site from a starting structure with bonded anions, 1.97 eV higher; the same site from a starting structure with bonded anions, 2.11 eV higher; the same site from a starting structure with bonded anions, 2.45 eV higher."]}, "run_times": {"this_property": ["The learned potential PET-OMat, relaxations of a supercell with a vacancy (95 atoms, 1 defect position): 1.8 min on 16 vCPUs (AMD EPYC).", "r²SCAN relaxation in a fixed cell, 21 runs (9 k-points): from 5.3 min (96 atoms, 4 steps) to 1.7 h (95 atoms, 26 steps) on 16 vCPUs, summing to 16 h.", "r²SCAN single point, 24 runs (95 atoms, spin-polarised): from 1.8 min to 51 min (both of those: 9 k-points) on 16 vCPUs, summing to 3.1 h.", "r²SCAN single point, 2 runs (24 atoms): 51 s (36 k-points) and 67 s (64 k-points) on 4 vCPUs (Intel Xeon).", "r²SCAN single point, 2 runs (95 atoms, 9 k-points, spin-polarised): 21 to 27 min each on 32 vCPUs (Intel Xeon).", "r²SCAN single point, with its SCF unconverged, 3 runs (95 atoms, 9 k-points, spin-polarised): 7.5 to 18 min each on 16 vCPUs, summing to 41 min.", "Together these used 339 vCPU-hours.", "Its runs, timed or not, include those on the perfect crystal, but not any shared ones behind its element's energy."]}}